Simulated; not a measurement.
{"formula": "Li3Nd3W2O12", "space_group": "Ia-3d", "property": "lattice thermal conductivity", "of": {"temperature_K": 600}, "method": {"name": "the phonons' Boltzmann equation with three-phonon, four-phonon and isotope scattering, and wave-like tunnelling between branches, on forces from r²SCAN", "program": "Our DFT code, phono3py 4.13 and FourPhonon 1.3, with our own scripts for the force constants", "known_error": "Our test against measurement left out runs that failed such a check."}, "notes": ["The crystal is taken as perfectly ordered, and any mixing of its elements on one kind of site, as in a solid solution, would usually lower the conductivity, and greatly if their masses differ widely.", "Wavevectors q are in the reciprocal axes of the conventional cell.", "Our tests of these vibrations against measurement had no crystal with a partly filled 4f shell in the core.", "The values leave out spin–orbit coupling.", "The remaining notes are on the crystal's structure and ground state.", "Nd is calculated as trivalent, with its 4f electrons held in the core, so their moment and levels are left out. Its PAW file is pslibrary's, regenerated with an added f projector that was set by agreement with VASP.", "The gap in r²SCAN is usually too narrow, but the 4f levels that are left out, above all Pr's and Tb's, can really lie inside a wide gap, and make the real one narrower still.", "The ground state's values with spin–orbit coupling are our DFT code's without it, plus the changes that VASP finds in r²SCAN, since our DFT code can't add it with our PAW files that hold 4f electrons in the core."], "caution": "Some of these results are doubtful; see the notes after them.", "values": {"conductivity_W_per_m_K": null}, "structure": {"cell": {"a": 12.488}, "sites": [["Li", "24d", 0.375, 0, 0.25], ["Nd", "24c", 0.125, 0, 0.25], ["W", "16a", 0, 0, 0], ["O", "96h", 0.0289, 0.0513, 0.6427]], "relaxed_in": "r²SCAN", "starting_structure": "a calculated one from the Materials Project"}, "ground_state": {"method": "r²SCAN", "program": "our DFT code", "energy_above_hull_meV_per_atom": 0, "magnetic_order_without_4f_moments": "none"}, "notes_on_the_results": {"notes": ["The conductivity isn't settled, since the mesh of phonons is too coarse for it.", "The solution itself came to 2.42 W/(m K), as a mean over directions. That and the figures below may be far off, and count as no values. The force constants were fitted to the forces in 18 randomly displaced supercells, with Born charges found by perturbation theory in our DFT code with r²SCAN.", "The heat capacity is 3.14 MJ/(m³ K). In displacements as large as classical thermal motion's, the cubic forces are 22% of the harmonic ones. The strongest bonds set that figure, which says little of a loosely held atom. Over all the modes, most of which carry little heat, the phonons' widths are on average 5.6% of their frequencies. Four-phonon collisions make 8% of the scattering of those that carry the heat.", "Half of the heat is carried by phonons below 42 cm⁻¹, and nine tenths below 101, in a spectrum that reaches 808 and whose widest gap runs from 728 to 798. Half is carried by free paths of over 31 nm, in modes that hold 0.22% of the heat capacity. Half is carried by phonons that are faster than 2.9 km/s, and half by those that live longer than 11 ps. These medians follow whichever modes still carry the heat, so more scattering can raise them.", "By frequency, in steps of 25 cm⁻¹ from zero, the shares of the heat are 23, 46, 15, 6, 3, 1, 0, 0, 0 and 0%, with 5% above 250. By branch, counted from the lowest at each wavevector, the first 6 carry 39, 16, 20, 0, 0 and 3%, and the other 234 together 22%.", "These are the 8 modes with the largest shares of the heat on this mesh of 125 wavevectors, each with its number of equivalent wavevectors, its frequency, speed and lifetime, and their joint share: branch 1 at q = (1/5, 1/5, 0), ×12, 24 cm⁻¹, 3.0 km/s, 52 ps, 22.8%; branch 3 at q = (1/5, 1/5, 0), ×12, 43 cm⁻¹, 5.5 km/s, 13 ps, 19.5%; branch 1 at q = (2/5, 1/5, 1/5), ×24, 41 cm⁻¹, 2.9 km/s, 11 ps, 6.4%; branch 2 at q = (2/5, 1/5, 1/5), ×24, 41 cm⁻¹, 2.9 km/s, 7.7 ps, 4.6%; branch 9 at q = (2/5, 1/5, 1/5), ×24, 73 cm⁻¹, 4.0 km/s, 3.6 ps, 4.2%; branch 2 at q = (2/5, 0, 0), ×6, 33 cm⁻¹, 2.8 km/s, 23 ps, 3.8%; branch 1 at q = (2/5, 0, 0), ×6, 33 cm⁻¹, 2.8 km/s, 23 ps, 3.8%; branch 2 at q = (1/5, 1/5, 0), ×12, 25 cm⁻¹, 3.2 km/s, 5.1 ps, 2.6%. The modes nearest Γ also stand for the longer waves that the mesh misses, so their shares, and those of the lowest frequencies, depend on the mesh.", "It would be 5% higher without four-phonon scattering, 5% higher with one isotope of each element, and the same by relaxation times. Tunnelling between modes gives 38% of it, or 0.91 W/(m K), which is left out of the shares of the heat above. Our own correction for the longest sound waves, which phono3py's mesh samples poorly, gives 14% of the conductivity. In grains of 100 nm, whose walls scatter every phonon, it is 1.88 W/(m K), or 78% as much. That includes 0.91 W/(m K) of tunnelling, which was calculated again with the walls' scattering added to the modes' widths. Of the heat in those grains, tunnelling aside, half is carried below 44 cm⁻¹ and nine tenths below 145, and the lowest three branches carry 62%. Tunnelling isn't calculated again for the mean values without four-phonon scattering and with one isotope of each element, but is held at 0.91 W/(m K).", "By the fitted force constants, the lowest optical mode at Γ is 55 cm⁻¹, with 47% of its kinetic energy on Nd and 45% on W; and the lowest mode of the waves that double the cell, at N, is 52 cm⁻¹, moving the atoms mostly across the wavevector, with 46% of its kinetic energy on Nd, 40% on W and 13% on O. A mode can be low because its atoms are heavy, so these shares needn't show which atom is held most loosely.", "At 600 K its phonons are strongly damped. Heat then also shifts their frequencies, which is left out, and can change the value by a third or more. The 4f levels of Nd, which scatter phonons and hold heat in a real crystal, are left out.", "A separate calculation of its harmonic spectrum, by frozen waves, found no imaginary mode at its own wavevectors."]}, "run_times": {"this_property": ["Drawing of randomly displaced supercells: 7 s on 4 vCPUs (AMD EPYC).", "Our DFT code, r²SCAN single point, 22 runs: from 35 s (240 atoms, 2 k-points) to 3.4 min (400 atoms, 2 k-points) on 16 vCPUs (Intel Xeon), summing to 37 min.", "Our DFT code, r²SCAN DFPT permittivity and Born charges with their ground state (80 atoms, 3×3×3 k-mesh): 5.8 min on 16 vCPUs (Intel Xeon).", "phono3py and FourPhonon, phonon Boltzmann transport with three-phonon scattering and randomly sampled four-phonon processes, after a fit of force constants to given forces (80 atoms, 125 three-phonon q-points): 16 min on 16 vCPUs (Intel Xeon).", "Together these used 16 vCPU-hours."]}}